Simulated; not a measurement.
{"formula": "CaMg3", "space_group": "P6_3/mmc", "property": "electric field gradients and quadrupole couplings", "method": {"name": "r²SCAN", "program": "dft", "known_error": "In our tests on 74 crystals, 83 quadrupole couplings of various elements lay typically 10% from the measured ones, and within 25% four times in five, though small ones can be far off."}, "notes": ["The gradients are for atoms at rest. Vzz is the tensor's principal value of largest size. A coupling is the size of eQVzz/h, for the isotope's tabulated quadrupole moment Q (Stone, IAEA, INDC(NDS)-0833, 2021)."], "caution": "Some of these results are doubtful; see the notes after them.", "values": {"sites": {"Ca": {"Vzz_1e21_V_per_m2": 0.82, "asymmetry": 0.0, "isotope": "43Ca", "quadrupole_coupling_size_MHz": 0.813, "highest_NQR_line_MHz": 0.174}, "Mg": {"Vzz_1e21_V_per_m2": 0.5, "asymmetry": 0.27, "Vzz_axis": "at right angles to c", "isotope": "25Mg", "quadrupole_coupling_size_MHz": 2.39, "highest_NQR_line_MHz": 0.707}}}, "structure": {"cell": {"a": 6.853, "c": 5.283}, "sites": [["Ca", "2c", "1/3", "2/3", 0.25], ["Mg", "6h", 0.8422, 0.6844, 0.25]], "relaxed_in": "r²SCAN", "starting_structure": "a calculated one from the Materials Project"}, "ground_state": {"method": "r²SCAN", "program": "dft", "energy_above_hull_meV_per_atom": 53, "magnetic_order": "none"}, "notes_on_the_results": {"notes": ["At Ca, a coarser mesh of k-points may change the gradient by up to a quarter, or by 0.04 × 10²¹ V/m² where it is small.", "The remaining notes are on the crystal's structure and ground state.", "Another structure of this formula, one from the Materials Project in space group Fm-3m, lies 9 meV per atom below the crystal."]}, "run_times": {"this_property": ["r²SCAN single point with electric field gradients (8 atoms, 2,304 k-points): 6 s on 16 vCPUs (AMD EPYC).", "r²SCAN single point with electric field gradients (8 atoms, 1,200 k-points): 24 s on 4 vCPUs (Intel Xeon).", "Together these used 3.2 vCPU-minutes."]}}